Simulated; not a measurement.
{"step": "Zr(cyclo[C(CH2)CHCHCHCH])(MeCp)* → Zr(MeCp)* + cyclo[C(CH2)CHCHCHCH]*", "abbreviations": {"MeCp": "methylcyclopentadienyl, C6H7"}, "face": "ZrSi₂(021)", "about": "Part of a network of reactions for the thermal atomic layer deposition of ZrSi2 on itself. The slab was cut from the crystal at rev-vdW-DF2's lattice (a = 3.698, b = 14.789, c = 3.674 Å), and is 8.9 Å thick, with its lowest 56% of atoms held and Si outermost. In rev-vdW-DF2 it had the lowest surface energy, by only 2.8%, of 36 endings of 9 low-index faces that aren't polar, each in its smallest cell, at chemical potentials midway between those of the film's equilibria with its two neighbouring solids. In rev-vdW-DF2's tests of this slab with Cl, CO and an adatom, a finer k-mesh than the energies' moved an energy of adsorption by up to 0.02 eV (1.3%), a wider cell (where the site was the same) by 0.03 eV (2.3%), and more held layers by 0.10 eV (7.1%), where the percentages are of those energies' mean size. By rev-vdW-DF2's static energies this ending would take up more Si even at the film's Si-poor limit, so a lone fragment here binds to a face that would probably be partly covered.", "method": "Plane-wave PAW DFT in our DFT code. rev-vdW-DF2 made the structures and vibrations, from starts that learned potentials proposed, and r²SCAN+rVV10, optB88-vdW and RPBE are single points on those structures. optB88-vdW is close kin to rev-vdW-DF2, so their agreement shows little, and RPBE has no dispersion, so it binds large fragments too weakly. A star marks what is adsorbed. Each fragment is alone in its cell on a clean face, where a film that grows is crowded and rough. Energies are electronic, with no zero-point energy unless they say so. The slab is Zr30Si60, with its lowest 50 atoms held, in a cell of 1.53 nm² by 27.5 Å, with a dipole correction. Its k-mesh is 2×2 shifted for structures and 2×2 shifted for energies, which are extrapolated from a Gaussian smearing of 0.2 eV. Each energy had a search for lower electronic states. rev-vdW-DF2's also tested for a magnet, and the other methods have spin only where it found one. Wavenumbers are with the slab held still, so by the reduced mass the stretch of a bond to one of its atoms is too low, by up to about half where that atom is much the lighter. Reactants and products are each at their lowest found, and apart, from runs that aren't among those timed here. Atoms count as bonded within 1.22 times the sum of their covalent radii plus 0.1 Å, and hollows of different stacking aren't told apart.", "search": "The learned potential PET-MAD began 32 scans, and refined the lowest, which it also tried at 24 other places. Another learned potential climbed from 32 copies of the lowest tops. DFT tried 3 of the lowest paths, and a lower one may exist. Moves between sites and conformers are taken to be faster than the step. One calculator jumped between all these structures, which is the likely cause of any warning on its trajectory's energy.", "known_errors": ["Against 15 barriers of small molecules on Ru, Rh, Ir and NiAl, derived from measurements (three are those of functionals that match molecular beams, one of them RPBE), the mean absolute error was 0.41 eV (46% of the mean size) in rev-vdW-DF2, 0.50 (55%) in r²SCAN+rVV10, 0.35 (39%) in optB88-vdW and 0.16 (18%) in RPBE. On average rev-vdW-DF2 put the 7 from the gas 0.56 eV (77%) too low, the 5 splittings on the surface 0.29 eV (31%) too low and the 3 recombinations 0.28 eV (22%) too high. In rev-vdW-DF2, 29 differences between them of over 0.2 eV (0.87 on average) were 58% off, and 86% had the right sign. So rev-vdW-DF2 missed our pass mark (0.2 eV and 25%, with differences under 50% off and 85% right in sign). RPBE met it. Trends between faces are barely tested. No measured case had a halogen, a precursor or a large ligand, or was on Mo or a silicide.", "In all 26 whole reactions that were checked against tabulated enthalpies (of metal halides, carbonyls and RuO₄), all four methods put the way from the gaseous precursor to the film too far uphill, by a mean 1.6 to 1.9 eV a molecule (47% to 57% of the mean size). Their spread doesn't show this error, and how it's shared among the steps is unknown.", "A random 162 steps were searched again on PET-MAD alone, about three times as hard and from another seed. In rev-vdW-DF2 its top was over 0.1 eV lower (about 14% of a typical barrier) in 24, and that much higher in 11. Only 10 of the lower ones were converged saddles that lead to the products, and those were at most 0.5 eV lower.", "As a test of the program alone, VASP made r²SCAN+rVV10 single points on the same structures for 1099 steps of smaller fragments without spin. Its barriers differed from our DFT code's by a mean 0.004 eV (0.6% of their mean size), and by at most 0.03."], "outcome": "On the lowest proposed path DFT couldn't converge this step's saddle, so the barrier is only an estimate, which may be too high or too low. The top is no stationary point: DFT relaxed it with its reacting coordinates held where PET-MAD's path was highest, and with springs on any other bond within the adsorbate that was about to part. Its distances from the slab were held too, as a first relaxation slid away from that point or was otherwise unsound. ", "reaction_energy_eV": {"rev-vdW-DF2": -0.43, "r²SCAN+rVV10": -0.42, "optB88-vdW": -0.37, "RPBE": -0.47, "range": "0.10 eV, 24% of their mean size (0.06 eV without RPBE)", "signs": "agree"}, "in_rev-vdW-DF2": {"apart": {"Zr(cyclo[C(CH2)CHCHCHCH])(MeCp)*": "Zr to 2 Si and 1 Zr; C to 1 Si", "Zr(MeCp)*": "Zr to 4 Si and 2 Zr", "cyclo[C(CH2)CHCHCHCH]*": "C to 1 Si (×2)"}, "at_the_top": {"bonds_to_the_slab_Å": {"Zr1–Si(s)": [2.68, 3.1, 3.27], "Zr1–Zr(s)": [3.09], "C2–Si(s)": [1.94], "C5–Zr(s)": [2.85]}, "own_bonds_Å": {"C2–C5": 1.5, "C5–C6": 1.42, "Zr1–C8": 2.64, "C6–C8": 1.43, "Zr1–C10": 2.7, "C8–C10": 1.44, "C5–C12": 1.42, "C10–C12": 1.42, "Zr1–C18": 2.59, "C14–C18": 1.5, "Zr1–C19": 2.57, "C18–C19": 1.42, "Zr1–C21": 2.53, "C19–C21": 1.42, "Zr1–C23": 2.51, "C21–C23": 1.42, "Zr1–C25": 2.54, "C18–C25": 1.43, "C23–C25": 1.42}, "bader_charge_e": -0.02, "bader_charges_e": {"Zr1": 1.57, "C2": -0.61, "C5": -0.13, "C6": -0.1, "C8": -0.22, "C10": -0.19, "C12": -0.06, "C14": 0.04, "C18": -0.13, "C19": -0.16, "C21": -0.16, "C23": -0.17, "C25": -0.15}, "work_function_eV": {"clean": 4.93, "with_it": 4.04}, "d_band_centre_of_the_bonded_atoms_when_clean_eV": 1.3, "largest_move_of_a_slab_atom_Å": 0.16, "wavenumbers_cm-1": "34i 12 38 43 71 87 102 111 117 123 151 156 173 260 271 297 298 326 332 481 554 590 592 612 622 625 646 658 664 770 796 798 811 830 835 851 875 914 923 964 1006 1012 1014 1025 1043 1049 1055 1072 1124 1204 1222 1227 1229 1318 1328 1345 1362 1367 1369 1375 1391 1432 1449 1449 1479 2918 2934 2968 2990 3014 3099 3108 3117 3123 3125 3129 3132 3137", "structure_Å": "Zr1 0.00 0.00 1.61; C2 -3.30 -4.60 1.32; H3 -4.31 -4.53 1.77; H4 -2.85 -5.53 1.72; C5 -2.48 -3.42 1.74; C6 -1.10 -3.46 2.09; H7 -0.48 -4.35 2.04; C8 -0.75 -2.26 2.77; H9 0.12 -2.19 3.43; C10 -1.93 -1.44 2.82; H11 -2.10 -0.58 3.46; C12 -2.97 -2.17 2.18; H13 -4.01 -1.84 2.09; C14 -1.58 2.15 4.11; H15 -2.06 2.73 3.30; H16 -1.41 2.84 4.95; H17 -2.29 1.38 4.45; C18 -0.28 1.56 3.66; C19 0.64 2.19 2.78; H20 0.47 3.15 2.29; C21 1.81 1.40 2.68; H22 2.69 1.63 2.08; C23 1.63 0.26 3.50; H24 2.35 -0.55 3.64; C25 0.35 0.35 4.10; H26 -0.09 -0.36 4.79; Zr(s) 0.54 -0.37 -1.41; Si(s) 0.53 2.27 -0.44; Si(s) 0.79 -2.77 0.07; Si(s) -2.13 -0.35 0.02; Si(s) -3.67 -5.03 -0.54; Zr(s) -1.82 -2.93 -0.99"}}, "notes": ["Whatever has over nine atoms other than H is in a wider cell than the rest. Each energy is taken against its own cell's clean slab."], "run_times": ["a search for a fragment's poses with the learned potential PET-MAD (116 atoms): 868 s on 16 vCPUs (AMD EPYC).", "a search for a step's saddles with the learned potential PET-MAD (116 atoms): 2,553 s on 16 vCPUs (AMD EPYC).", "rev-vdW-DF2 search for a saddle and its ends in our DFT code, with the learned potential PET-MAD choosing the steps, 2 runs (116 atoms): 3,416 to 4,136 s each on 16 vCPUs (AMD EPYC, Intel Xeon).", "rev-vdW-DF2 relaxation of a slab in our DFT code (90 atoms): 52 s on 16 vCPUs (AMD EPYC).", "rev-vdW-DF2 single point on a slab in our DFT code, with a search for lower electronic states, 3 runs (90 to 116 atoms): 38 to 233 s each on 16 vCPUs (AMD EPYC, Intel Xeon).", "r²SCAN+rVV10 single point on a slab in our DFT code, with a search for lower electronic states, 2 runs (90 to 116 atoms): 129 to 137 s each on 16 vCPUs (AMD EPYC).", "optB88-vdW single point on a slab in our DFT code, with a search for lower electronic states, 2 runs (90 to 116 atoms): 42 to 147 s each on 16 vCPUs (Intel Xeon).", "RPBE single point on a slab in our DFT code, with a search for lower electronic states, 2 runs (90 to 116 atoms): 31 to 39 s each on 16 vCPUs (AMD EPYC).", "searches for saddles and their ends with a learned potential, and not DFT (116 atoms): 31 s on one shared H100.", "rev-vdW-DF2 relaxation of a held top in our DFT code, with the learned potential PET-MAD choosing the steps, 2 runs (116 atoms): 69 to 193 s each on 16 vCPUs (AMD EPYC, Intel Xeon).", "rev-vdW-DF2 force constants of an adsorbate by finite differences in our DFT code, 5 runs (116 atoms): 602 to 1,145 s each on 16 vCPUs (AMD EPYC, Intel Xeon)."]}